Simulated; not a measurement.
{"formula": "Ca3Rh2Zn9", "space_group": "Immm", "property": "electric field gradients and quadrupole couplings", "method": {"name": "r²SCAN", "program": "dft", "known_error": "In our tests on 74 crystals, 83 quadrupole couplings of various elements lay typically 10% from the measured ones, and within 25% four times in five, though small ones can be far off."}, "notes": ["The gradients are for atoms at rest. Vzz is the tensor's principal value of largest size. A coupling is the size of eQVzz/h, for the isotope's tabulated quadrupole moment Q (Stone, IAEA, INDC(NDS)-0833, 2021). A site's number counts its element's sites in the structure's order."], "caution": "Some of these results are doubtful; see the notes after them.", "values": {"sites": {"Ca1": {"Vzz_1e21_V_per_m2": 1.08, "asymmetry": 0.81, "isotope": "43Ca", "quadrupole_coupling_size_MHz": 1.07, "highest_NQR_line_MHz": 0.213}, "Ca2": {"Vzz_1e21_V_per_m2": -1.66, "asymmetry": 0.03, "isotope": "43Ca", "quadrupole_coupling_size_MHz": 1.64, "highest_NQR_line_MHz": 0.351}, "Rh": {"Vzz_1e21_V_per_m2": -2.29, "asymmetry": 0.13}, "Zn1": {"Vzz_1e21_V_per_m2": 3.99, "asymmetry": 0.78, "Vzz_axis": "along c", "isotope": "67Zn", "quadrupole_coupling_size_MHz": 11.8, "highest_NQR_line_MHz": 3.23}, "Zn2": {"Vzz_1e21_V_per_m2": 6.7, "asymmetry": 0.63, "Vzz_axis": "at 73° to its shortest bond (to Zn)", "isotope": "67Zn", "quadrupole_coupling_size_MHz": 19.8, "highest_NQR_line_MHz": 5.56}, "Zn3": {"Vzz_1e21_V_per_m2": -5.18, "asymmetry": 0.7, "Vzz_axis": "at 59° to its shortest bond (to Zn)", "isotope": "67Zn", "quadrupole_coupling_size_MHz": 15.3, "highest_NQR_line_MHz": 4.25}}}, "structure": {"cell": {"a": 4.253, "b": 9.144, "c": 12.797}, "sites": [["Ca", "2a", 0, 0, 0], ["Ca", "4i", 0, 0, 0.3049], ["Rh", "4h", 0, 0.1827, 0.5], ["Zn", "2d", 0.5, 0, 0.5], ["Zn", "8l", 0, 0.2794, 0.1198], ["Zn", "8l", 0, 0.3552, 0.3381]], "relaxed_in": "r²SCAN", "starting_structure": "a calculated one from the Alexandria database"}, "ground_state": {"method": "r²SCAN", "program": "dft", "energy_above_hull_meV_per_atom": 25, "magnetic_order": "none"}, "notes_on_the_results": {"notes": ["At Ca1, Ca2 and Rh, a coarser mesh of k-points may change the gradient by up to a quarter, or by 0.04 × 10²¹ V/m² where it is small.", "Where the asymmetry is near 1, Vzz's sign and axis say little."]}, "run_times": {"this_property": ["r²SCAN single point with electric field gradients, 2 runs (14 atoms): 14 s (400 k-points) and 24 s (768 k-points) on 16 vCPUs (AMD EPYC)."]}}